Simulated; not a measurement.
{"formula": "Ho5Ir3", "space_group": "P4/ncc", "property": "Mössbauer parameters", "of": {"nucleus": "193Ir"}, "method": {"name": "r²SCAN", "program": "our DFT code", "known_error": "These runs use's own PAW data, which differ from the ground state's."}, "notes": ["Spin–orbit coupling is left out, which can move the gradients at and beside Ir. In our tests it moved some heavy elements' by next to nothing, and Bi's in Bi₂Se₃ by over half.", "The remaining notes are on the crystal's structure and ground state.", "Ho is calculated as trivalent, with its 4f electrons held in the core, so their moment and levels are left out. Its PAW file is pslibrary's, regenerated with an added f projector that was set by agreement with VASP.", "The ground state's values with spin–orbit coupling are our DFT code's without it, plus the changes that VASP finds in r²SCAN, since our DFT code can't add it with our PAW files that hold 4f electrons in the core."], "caution": "The crystal's structure or ground state is in some doubt; see the notes after the results.", "values": {"sites": {"Ir1": {"isomer_shift_mm_per_s": 2.23, "quadrupole_splitting_mm_per_s": -3.77, "Vzz_1e21_V_per_m2": -24.5, "asymmetry": 0, "Vzz_axis": "along c (towards a neighbouring Ir)"}, "Ir2": {"isomer_shift_mm_per_s": 2.66, "quadrupole_splitting_mm_per_s": -2.93, "Vzz_1e21_V_per_m2": -18.5, "asymmetry": 0.39, "Vzz_axis": "at 70° to its shortest bond (to Ho)"}}, "mean_isomer_shift_mm_per_s": 2.52}, "structure": {"origin_choice": 2, "cell": {"a": 10.757, "c": 6.321}, "sites": [["Ho", "4b", 0.75, 0.25, 0], ["Ho", "16g", 0.0418, 0.1617, 0.1167], ["Ir", "4c", 0.25, 0.25, 0.3699], ["Ir", "8f", 0.0966, 0.9034, 0.25]], "relaxed_in": "r²SCAN", "starting_structure": "a calculated one from the Materials Project"}, "ground_state": {"method": "r²SCAN", "program": "our DFT code", "energy_above_hull_meV_per_atom": null, "magnetic_order_without_4f_moments": "none"}, "notes_on_the_results": {"notes": ["The parameters are for atoms at rest. Velocities are for the γ ray of 73 keV. The splitting has the sign of eQVzz, for the ground level's tabulated quadrupole moment Q of +751 mb (Stone, IAEA, INDC(NDS)-0833, 2021). A site's number counts its element's sites in the structure's order.", "By Löwdin's projections in our DFT code, Ir1's d orbitals hold 8.15 electrons, and dxy + dx²−y² − (dxz + dyz)/2 − dz² is +0.12, with z along the axis of Vzz; Ir2's d orbitals hold 8.19 electrons, and dxy + dx²−y² − (dxz + dyz)/2 − dz² is −0.01, with z along the axis of Vzz. These counts move charge from anions to cations, so they compare only between sites with like neighbours, and to about 0.03 electron. A positive imbalance makes Vzz more positive, but uneven p orbitals, which aren't counted, often outweigh it.", "The isomer shift is against Ir metal, from the density at the nucleus by a straight line that is fitted to the measured shifts of 7 sites. So few sites make the known error itself unsure, and five of them are complex ions, which we calculated in salts of our own choice. Any hyperfine field from the 4f moments of Ho is left out.", "The remaining notes are on the crystal's structure and ground state.", "Learned potentials relaxed some other structures of this formula and put them higher, and DFT didn't calculate them, so one may still be lower.", "We don't give the energy above the hull, which is in doubt."]}, "run_times": {"this_property": ["Our DFT code, r²SCAN single point with electric field gradients (32 atoms, 144 k-points): 2.8 min on 4 vCPUs (Intel Xeon).", "Our DFT code, r²SCAN single point with electric field gradients on a coarser k-mesh as a check (32 atoms, 72 k-points): 57 s on 4 vCPUs (Intel Xeon).", "Our DFT code, r²SCAN single point (32 atoms, 128 k-points): 43 s on 16 vCPUs (AMD EPYC).", "Together these used 26 vCPU-minutes."]}}